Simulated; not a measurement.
{"formula": "BaZn2Si2O7", "space_group": "Cmcm", "property": "lattice thermal conductivity", "of": {"temperature_K": 300}, "method": {"name": "the phonons' Boltzmann equation with three-phonon, four-phonon and isotope scattering, and wave-like tunnelling between branches, on forces from r²SCAN", "program": "The DFT code, phono3py 4.13 and FourPhonon 1.3, with our own scripts for the force constants", "known_error": "In our test of r²SCAN near 300 K on 44 crystals that are bonded in three dimensions, it lay typically 13% above single crystals' measured values and 50% above polycrystals', and one in ten was off by a factor of 2."}, "notes": ["The crystal is taken as perfectly ordered, and any mixing of its elements on one kind of site, as in a solid solution, would usually lower the conductivity, and greatly if their masses differ widely.", "The conductivity is a mean over directions, for the perfect lattice as it is at 0 K, whether or not that survives to this temperature.", "The force constants were fitted to the forces in 58 randomly displaced supercells, with Born charges found by perturbation theory with r²SCAN.", "The strongest bonds set the cubic forces' share, which says little of a loosely held atom.", "The carriers' medians are weighted by the heat that each mode carries, and that of the free path needn't be the product of the other two. These medians follow whichever modes still carry the heat, so more scattering can raise them.", "Branches are counted from the lowest at each wavevector.", "The phonons' mesh has 294 wavevectors, and a listed mode's share of the heat is that of all its equivalent wavevectors together. The modes nearest Γ also stand for the longer waves that the mesh misses, so their shares, and those of the lowest frequencies, depend on the mesh.", "Tunnelling between branches is in the conductivity, and is left out of the shares of the heat and of the medians.", "Wavevectors q are in the reciprocal axes of the conventional cell.", "The remaining notes are on the crystal's structure and ground state.", "The gap in r²SCAN is typically 20 to 30% too narrow, by our tests."], "values": {"conductivity_W_per_m_K": 2.8, "conductivity_by_axis_W_per_m_K": {"a": 3.3, "b": 1.9, "c": 3.0}, "isotopically_pure_conductivity_W_per_m_K": 2.8, "conductivity_in_100_nm_grains_W_per_m_K": 2.0, "conductivity_by_axis_within_one_100_nm_grain_W_per_m_K": {"a": 2.4, "b": 1.4, "c": 2.3}, "frequency_below_which_heat_is_carried_in_100_nm_grains_cm-1": {"50%": 57, "90%": 159}, "percent_of_heat_by_the_lowest_three_branches_in_100_nm_grains": 54, "lattice_thermal_diffusivity_mm2_per_s": 1.3, "isochoric_heat_capacity_MJ_per_m3_K": 2.09, "heat_carriers": {"median_free_path_nm": 25, "median_speed_km_per_s": 2.3, "median_lifetime_ps": 10, "percent_of_heat_capacity_that_carries_half_the_heat": 0.65}, "frequency_below_which_heat_is_carried_cm-1": {"50%": 50, "90%": 140}, "percent_of_heat_by_frequency_cm-1": {"0 to 20": 8, "20 to 40": 35, "40 to 60": 22, "60 to 80": 7, "80 to 100": 8, "100 to 120": 5, "120 to 140": 4, "140 to 160": 3, "160 to 180": 2, "180 to 200": 1, "over 200": 5}, "percent_of_heat_by_branch": {"1": 20, "2": 32, "3": 15, "4": 2, "5": 2, "6": 3, "7 to 72": 26}, "modes_that_carry_the_most_heat": [{"branch": 2, "at": "q = (1/3, 0, 1/7)", "equivalent_wavevectors": 4, "frequency_cm-1": 32, "speed_km_per_s": 2.9, "lifetime_ps": 47, "percent_of_heat": 4.5}, {"branch": 3, "at": "q = (1/3, 0, 0)", "equivalent_wavevectors": 2, "frequency_cm-1": 53, "speed_km_per_s": 5.6, "lifetime_ps": 17, "percent_of_heat": 4.1}, {"branch": 2, "at": "q = (0, 1/7, 0)", "equivalent_wavevectors": 2, "frequency_cm-1": 16, "speed_km_per_s": 2.5, "lifetime_ps": 100, "percent_of_heat": 3.0}, {"branch": 2, "at": "q = (1/3, 0, 0)", "equivalent_wavevectors": 2, "frequency_cm-1": 30, "speed_km_per_s": 3.4, "lifetime_ps": 33, "percent_of_heat": 3.0}, {"branch": 2, "at": "q = (1/3, 1/7, 0)", "equivalent_wavevectors": 4, "frequency_cm-1": 33, "speed_km_per_s": 3.0, "lifetime_ps": 26, "percent_of_heat": 2.9}, {"branch": 2, "at": "q = (0, 0, 1/7)", "equivalent_wavevectors": 2, "frequency_cm-1": 25, "speed_km_per_s": 3.5, "lifetime_ps": 39, "percent_of_heat": 2.9}, {"branch": 2, "at": "q = (1/3, 1/7, 1/7)", "equivalent_wavevectors": 8, "frequency_cm-1": 34, "speed_km_per_s": 2.4, "lifetime_ps": 24, "percent_of_heat": 2.8}, {"branch": 3, "at": "q = (0, 0, 1/7)", "equivalent_wavevectors": 2, "frequency_cm-1": 40, "speed_km_per_s": 5.1, "lifetime_ps": 17, "percent_of_heat": 2.7}], "heat_capacity_weighted_anharmonic_linewidth_percent_of_frequency": 2.4, "cubic_forces_at_classical_thermal_displacements_percent_of_harmonic": 15, "four_phonon_percent_of_heat_carrying_phonons_scattering": 11, "tunnelling_percent_of_conductivity": 12}, "structure": {"cell": {"a": 12.962, "b": 7.843, "c": 6.621}, "sites": [["Ba", "4c", 0, 0.2331, 0.25], ["Zn", "8e", 0.2747, 0, 0], ["Si", "8g", 0.1188, 0.796, 0.25], ["O", "4c", 0, 0.8807, 0.25], ["O", "8g", 0.1928, 0.9662, 0.25], ["O", "16h", 0.1318, 0.3104, 0.5444]], "relaxed_in": "r²SCAN", "starting_structure": "a calculated one from the Materials Project"}, "ground_state": {"method": "r²SCAN", "program": "dft", "energy_above_hull_meV_per_atom": 0, "magnetic_order": "none"}, "notes_on_the_results": {"notes": ["The conductivity would be 12% higher without four-phonon scattering, and unchanged in the relaxation-time approximation.", "Our own correction for the longest sound waves, which phono3py's mesh samples poorly, gives 15% of the conductivity.", "The grains' walls are taken to scatter every phonon. The conductivity in grains includes 0.32 W/(m K) of tunnelling, which was calculated again with the walls' scattering added to the modes' widths. The values by axis within one grain include tunnelling.", "Tunnelling isn't calculated again for the mean values without four-phonon scattering and with one isotope of each element, but is held at 0.32 W/(m K).", "By the fitted force constants, the lowest optical mode at Γ is 62 cm⁻¹, moving the atoms mostly along a, with 76% of its kinetic energy on Ba and 11% on Zn; and the lowest mode of the waves that double the cell, at q = (1/2, 1/2, 0), is 46 cm⁻¹, with 58% of its kinetic energy on Ba, 22% on Zn and 13% on O. A mode can be low because its atoms are heavy, so these shares needn't show which atom is held most loosely.", "A separate calculation of its harmonic spectrum, by frozen waves, found no imaginary mode at its own wavevectors."]}, "run_times": {"this_property": ["Drawing of randomly displaced supercells: 3 s on 4 vCPUs (AMD EPYC).", "r²SCAN single point, 60 runs: from 7 s (120 atoms, 2 k-points) to 36 s (120 atoms, 9 k-points) on 16 vCPUs, summing to 15 min.", "r²SCAN single point, 2 runs (72 atoms, 2 k-points): 13 to 14 s each on 4 vCPUs (AMD EPYC).", "r²SCAN DFPT permittivity and Born charges with their ground state (24 atoms, 36 k-points, further k-points of its own for the field's response): 14 s on 16 vCPUs (AMD EPYC).", "phono3py and FourPhonon, phonon Boltzmann transport with three-phonon scattering and randomly sampled four-phonon processes, after a fit of force constants to given forces (24 atoms, 294 three-phonon q-points): 5.0 min on 16 vCPUs (AMD EPYC).", "Together these used 5.4 vCPU-hours."]}}